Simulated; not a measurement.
{"material": "VNi₃ on GaN(10-10)", "family": "contacts to nitride semiconductors", "design": {"semiconductor": "GaN", "face": "(10-10)", "contact": "VNi3"}, "name": "VNi₃ on GaN(10-10)", "semiconductor": "GaN", "semiconductor_face": "(10-10)", "contact": "VNi3", "contact_structure": "relaxed from COD 1537762", "contact_space_group": "I4/mmm", "spin": "none, so any magnetic order is left out", "terminating_element": null, "segregated_element": null, "method": "Periodic cells of alternating semiconductor and contact, each with two interfaces and its own orientation of the contact, which takes the strain. The learned potential PET-MAD chose each cell's endings and arrangement. Our DFT code then relaxed all but the semiconductor's middle in r²SCAN (PAW, 480 eV). A barrier joins r²SCAN's Fermi level to the bulk's HSE06 band edges through the electrostatic potential in that middle, with spin–orbit coupling in the valence edge. It and the interface energy are means of the cell's two interfaces. The interface energy is against the bulk semiconductor and the strained contact, whose strain energy is the learned potential's, at the chemical potentials given, which are in the middle of any range that is left free, and against the pure element for any added atoms. That with no reservoir has each cell at the potentials that favour it least, of those that the two crystals allow. A relaxation has settled once its forces are under 0.12 eV/Å and the next step promises under 0.03 eV, or once they are under 0.35 eV/Å and two steps have gained under 0.03 eV.", "check_against_measurements": {"summary": "This method failed its comparison with measurements on such contacts. Against published electron barriers of 13 contacts on GaN and AlN, it was 1.16 eV off (root mean square), though studies of n-type and p-type layers differ by more than that among themselves. Within one study, the difference between two contacts was 1.00 eV off, which is worse than the 0.42 eV of predicting none. AlGaN₂, BN, most compounds and interface energies are unchecked. That comparison came before the search was made to favour stoichiometric faces, and a rerun of most of its cases was still worse than predicting none. The calculated gaps of GaN and AlN are 3.15 and 5.61 eV, against a measured 3.43 (Liu et al., MRS Proceedings) and 6.02 (Physical Review B 82, 075208, 2010). So these values are this method's, and aren't known to be a real contact's.", "properties": {}}, "notes": ["every interface is clean and at 0 K; the search lets the outer 3 to 4 Å of each crystal mix, which for a reactive metal can take up most or all of the contact, as that may be only 11 Å thick", "the search is short and can miss the lowest arrangement, and the barriers have no image lowering or band bending", "the k-mesh is shifted to leave out the zone's centre, so states at a band's very edge aren't sampled; a negative barrier means that the Fermi level lies in the band, and its size is rough", "VASP supplied the band edges' small steps from the k-mesh to the true extrema, and the spin–orbit shift", "in choosing the cells, any more or less N than a stoichiometric face has was priced at whichever end of the semiconductor's range of chemical potentials favours it least"], "caution": "Some of these results are doubtful; see the notes after them.", "electron_barrier_eV": 0.84, "hole_barrier_eV": 2.31, "hse06_band_gap_eV": 3.15, "interface_energy_J_per_m2": 1.89, "interface_energy_with_no_reservoir_J_per_m2": 1.96, "values_are": "means over the cells", "cells_without_a_result": 0, "barrier_standard_error_eV": 0.14, "barrier_standard_error_is": "from the 0.27 eV by which such a contact's cells usually scatter", "chemical_potentials_against_the_elements_eV": {"Ga": -0.65, "N": -0.65, "V": -0.45, "Ni": -0.15}, "cells": [{"contact_face": "(112)", "contact_strains_percent": [5.2, -2.0], "area_angstrom2": 66.2, "formula": "Ga64N64Ni63V21", "electron_barrier_eV": 0.79, "hole_barrier_eV": 2.37, "interface_energy_J_per_m2": 1.67, "k_mesh": [6, 2, 1], "largest_force_eV_per_angstrom": 0.105, "relaxation_settled": true, "thickest_mixed_layer_angstrom": 0.0, "contact_atoms": 84, "contact_atoms_over_3.6_angstrom_from_the_semiconductors": 60, "structure_from_the_learned_potential": {"lattice_angstrom": [[0.0, 5.194, 0.0], [-12.754, 0.0, 0.0], [2.139, -2.581, 36.32]], "species": ["V", "Ni", "Ni", "Ni", "Ni", "V", "Ni", "Ni", "V", "Ni", "Ni", "Ni", "Ni", "Ni", "Ni", "Ni", "Ni", "Ni", "Ni", "Ni", "Ni", "V", "V", "V", "N", "N", "Ga", "Ga", "Ga", "Ga", "N", "N", "Ga", "Ga", "Ga", "N", "N", "N", "N", "Ga", "N", "N", "N", "Ga", "N", "Ga", "Ga", "Ga", "N", "N", "N", "Ga", "N", "Ga", "Ga", "Ga", "Ga", "N", "Ga", "N", "Ga", "N", "Ga", "N", "Ga", "N", "Ga", "N", "Ga", "N", "Ga", "N", "Ga", "N", "Ga", "N", "Ga", "N", "Ga", "N", "Ga", "N", "Ga", "N", "Ga", "N", "Ga", "N", "Ga", "N", "Ga", "N", "Ga", "N", "Ga", "N", "Ga", "N", "Ga", "N", "Ga", "N", "Ga", "N", "Ga", "N", "Ga", "N", "Ga", "N", "Ga", "N", "Ga", "N", "Ga", "N", "Ga", "N", "Ga", "N", "Ga", "Ga", "Ga", "Ga", "N", "N", "N", "N", "Ga", "Ga", "Ga", "N", "Ga", "N", "N", "N", "Ga", "N", "N", "N", "N", "Ga", "Ga", "Ga", "N", "N", "Ga", "Ga", "Ga", "Ga", "N", "N", "V", "V", "V", "Ni", "Ni", "Ni", "Ni", "Ni", "Ni", "Ni", "Ni", "Ni", "Ni", "Ni", "Ni", "V", "Ni", "Ni", "V", "Ni", "Ni", "Ni", "Ni", "V", "V", "V", "V", "Ni", "Ni", "Ni", "Ni", "Ni", "Ni", "Ni", "Ni", "Ni", "V", "V", "V", "Ni", "Ni", "Ni", "Ni", "Ni", "Ni", "Ni", "Ni", "Ni", "V", "V", "V", "Ni", "Ni", "Ni", "Ni", "Ni", "Ni", "Ni", "Ni", "Ni"], "cartesian_positions_angstrom": [[-8.859, 0.603, -14.2], [-4.603, 3.172, -14.123], [-10.982, 1.941, -14.22], [-0.357, 3.166, -14.136], [-6.737, 4.456, -14.183], [-0.406, 0.639, -14.131], [-8.86, 3.211, -14.151], [-11.009, 4.468, -14.196], [-4.647, 0.628, -14.086], [-6.72, 1.948, -14.136], [-2.518, 4.453, -14.104], [-2.507, 1.934, -14.065], [-11.637, 0.666, -12.32], [-7.38, 0.615, -12.295], [-5.308, 4.458, -12.243], [-0.964, 4.494, -12.251], [-9.509, 1.856, -12.276], [-9.53, 4.565, -12.268], [-3.188, 0.577, -12.147], [-1.047, 1.937, -12.049], [-5.288, 1.972, -12.028], [-11.568, 3.157, -11.983], [-7.519, 3.18, -11.947], [-3.134, 3.217, -11.859], [-4.699, 3.192, -10.319], [-1.69, 3.199, -10.308], [-4.762, 0.121, -10.156], [-1.602, 0.109, -10.147], [-7.986, 0.079, -10.123], [-11.17, 0.074, -10.124], [-11.199, 3.249, -10.124], [-7.918, 3.25, -10.099], [-0.069, 2.584, -9.243], [-6.301, 2.587, -9.228], [-9.564, 2.603, -9.228], [-6.358, 0.644, -9.158], [-0.022, 0.644, -9.143], [-9.574, 0.656, -9.158], [-3.185, 0.628, -9.133], [-3.192, 2.566, -9.154], [-0.028, 3.23, -7.405], [-6.348, 3.23, -7.396], [-9.567, 3.237, -7.391], [-6.369, 5.186, -7.333], [-3.19, 3.23, -7.358], [-0.009, 5.185, -7.324], [-9.567, 5.194, -7.328], [-3.188, 5.18, -7.304], [-7.966, 0.638, -6.437], [-11.166, 0.637, -6.433], [-4.782, 0.634, -6.421], [-11.167, 2.594, -6.46], [-1.597, 0.635, -6.417], [-7.965, 2.594, -6.459], [-1.59, 2.585, -6.427], [-4.786, 2.585, -6.423], [-4.784, -0.002, -4.578], [-4.782, 3.238, -4.603], [-1.593, -0.002, -4.577], [-1.595, 3.238, -4.606], [-11.159, -0.0, -4.588], [-11.163, 3.236, -4.622], [-7.97, 0.0, -4.59], [-7.969, 3.236, -4.621], [-6.377, 2.599, -3.682], [-6.377, 0.642, -3.682], [-3.188, 2.599, -3.682], [-3.188, 0.642, -3.682], [0.0, 2.599, -3.682], [0.0, 0.642, -3.682], [-9.565, 2.599, -3.682], [-9.565, 0.642, -3.682], [-3.188, 0.002, -1.841], [-3.188, 3.239, -1.841], [0.0, 0.002, -1.841], [0.0, 3.239, -1.841], [-9.565, 0.002, -1.841], [-9.565, 3.239, -1.841], [-6.377, 0.002, -1.841], [-6.377, 3.239, -1.841], [-4.783, 2.599, -0.92], [-4.783, 0.642, -0.92], [-1.594, 2.599, -0.92], [-1.594, 0.642, -0.92], [-11.16, 2.599, -0.92], [-11.16, 0.642, -0.92], [-7.971, 2.599, -0.92], [-7.971, 0.642, -0.92], [-1.594, 0.002, 0.92], [-1.594, 3.239, 0.92], [-11.16, 0.002, 0.92], [-11.16, 3.239, 0.92], [-7.971, 0.002, 0.92], [-7.971, 3.239, 0.92], [-4.783, 0.002, 0.92], [-4.783, 3.239, 0.92], [-3.188, 2.599, 1.841], [-3.188, 0.642, 1.841], [0.0, 2.599, 1.841], [0.0, 0.642, 1.841], [-9.565, 2.599, 1.841], [-9.565, 0.642, 1.841], [-6.377, 2.599, 1.841], [-6.377, 0.642, 1.841], [0.0, 0.002, 3.682], [0.0, 3.239, 3.682], [-9.565, 0.002, 3.682], [-9.565, 3.239, 3.682], [-6.377, 0.002, 3.682], [-6.377, 3.239, 3.682], [-3.188, 0.002, 3.682], [-3.188, 3.239, 3.682], [-1.594, 2.6, 4.589], [-1.591, 0.642, 4.621], [-11.16, 2.598, 4.577], [-11.16, 0.643, 4.605], [-7.969, 2.598, 4.579], [-7.972, 0.644, 4.604], [-4.783, 2.6, 4.59], [-4.786, 0.642, 4.621], [-7.968, 5.189, 6.424], [-11.163, 5.189, 6.427], [-4.789, 5.199, 6.46], [-1.587, 5.199, 6.46], [-11.157, 3.239, 6.417], [-7.971, 3.239, 6.421], [-1.588, 3.243, 6.433], [-4.788, 3.242, 6.437], [-9.565, 2.593, 7.304], [-3.186, 2.607, 7.328], [-12.744, 2.599, 7.325], [-9.564, 0.643, 7.359], [-6.384, 2.6, 7.335], [-3.188, 0.65, 7.39], [-6.407, 0.643, 7.397], [-12.726, 0.643, 7.404], [-9.561, 5.177, 9.155], [-9.57, 3.239, 9.132], [-12.732, 3.257, 9.143], [-3.179, 3.269, 9.158], [-6.396, 3.255, 9.16], [-3.189, 5.215, 9.228], [-6.451, 5.198, 9.232], [-12.685, 5.197, 9.243], [-4.834, 0.668, 10.1], [-1.554, 0.669, 10.121], [-1.584, 2.685, 10.12], [-4.765, 2.69, 10.123], [-11.151, 2.721, 10.146], [-7.993, 2.733, 10.155], [-11.066, 0.616, 10.309], [-8.058, 0.61, 10.325], [-9.616, 0.639, 11.855], [-5.237, 0.593, 11.949], [-1.189, 0.571, 11.983], [-7.467, 4.582, 12.028], [-11.707, 4.552, 12.045], [-9.566, 3.188, 12.149], [-3.223, 1.983, 12.265], [-3.246, 4.464, 12.273], [-11.79, 1.914, 12.252], [-7.44, 1.874, 12.241], [-5.376, 3.228, 12.296], [-1.116, 3.279, 12.318], [-10.248, 4.545, 14.065], [-10.239, 1.873, 14.106], [-6.034, 4.559, 14.14], [-8.111, 3.238, 14.085], [-1.746, 1.887, 14.195], [-3.897, 0.628, 14.149], [-12.351, 3.25, 14.132], [-12.4, 0.584, 14.137], [-8.154, 0.59, 14.121], [-6.019, 1.875, 14.185], [-1.774, 4.551, 14.221], [-3.899, 3.212, 14.199], [-10.981, 0.614, 16.111], [-2.478, 0.637, 16.191], [-6.745, 0.616, 16.143], [-0.348, 4.521, 16.18], [-4.6, 4.529, 16.164], [-8.857, 4.51, 16.125], [-0.338, 1.912, 16.167], [-4.602, 1.912, 16.177], [-8.844, 1.92, 16.122], [-2.465, 3.216, 16.189], [-6.714, 3.226, 16.138], [-10.962, 3.216, 16.12], [-9.566, 3.211, 18.136], [-1.053, 3.211, 18.184], [-5.31, 3.228, 18.16], [-11.686, 1.919, 18.16], [-3.186, 1.925, 18.187], [-7.432, 1.925, 18.133], [-11.685, 4.51, 18.16], [-3.179, 4.513, 18.181], [-7.437, 4.513, 18.139], [-1.057, 0.624, 18.19], [-5.309, 0.62, 18.161], [-9.562, 0.624, 18.132], [-8.14, 0.638, 20.129], [-12.392, 0.616, 20.209], [-3.875, 0.616, 20.177], [-10.269, 4.521, 20.14], [-1.76, 4.51, 20.194], [-6.016, 4.53, 20.156], [-10.278, 1.913, 20.153], [-1.772, 1.922, 20.198], [-6.014, 1.913, 20.143], [-12.411, 3.217, 20.202], [-3.904, 3.227, 20.183], [-8.154, 3.218, 20.131]]}, "structure_relaxed_in_r2scan": {"lattice_angstrom": [[0.0, 5.194, 0.0], [-12.754, 0.0, 0.0], [2.193, -2.592, 36.351]], "species": ["V", "Ni", "Ni", "Ni", "Ni", "V", "Ni", "Ni", "V", "Ni", "Ni", "Ni", "Ni", "Ni", "Ni", "Ni", "Ni", "Ni", "Ni", "Ni", "Ni", "V", "V", "V", "N", "N", "Ga", "Ga", "Ga", "Ga", "N", "N", "Ga", "Ga", "Ga", "N", "N", "N", "N", "Ga", "N", "N", "N", "Ga", "N", "Ga", "Ga", "Ga", "N", "N", "N", "Ga", "N", "Ga", "Ga", "Ga", "Ga", "N", "Ga", "N", "Ga", "N", "Ga", "N", "Ga", "N", "Ga", "N", "Ga", "N", "Ga", "N", "Ga", "N", "Ga", "N", "Ga", "N", "Ga", "N", "Ga", "N", "Ga", "N", "Ga", "N", "Ga", "N", "Ga", "N", "Ga", "N", "Ga", "N", "Ga", "N", "Ga", "N", "Ga", "N", "Ga", "N", "Ga", "N", "Ga", "N", "Ga", "N", "Ga", "N", "Ga", "N", "Ga", "N", "Ga", "N", "Ga", "N", "Ga", "N", "Ga", "Ga", "Ga", "Ga", "N", "N", "N", "N", "Ga", "Ga", "Ga", "N", "Ga", "N", "N", "N", "Ga", "N", "N", "N", "N", "Ga", "Ga", "Ga", "N", "N", "Ga", "Ga", "Ga", "Ga", "N", "N", "V", "V", "V", "Ni", "Ni", "Ni", "Ni", "Ni", "Ni", "Ni", "Ni", "Ni", "Ni", "Ni", "Ni", "V", "Ni", "Ni", "V", "Ni", "Ni", "Ni", "Ni", "V", "V", "V", "V", "Ni", "Ni", "Ni", "Ni", "Ni", "Ni", "Ni", "Ni", "Ni", "V", "V", "V", "Ni", "Ni", "Ni", "Ni", "Ni", "Ni", "Ni", "Ni", "Ni", "V", "V", "V", "Ni", "Ni", "Ni", "Ni", "Ni", "Ni", "Ni", "Ni", "Ni"], "cartesian_positions_angstrom": [[-8.829, 0.617, -14.226], [-4.606, 3.192, -14.154], [-10.98, 1.958, -14.226], [-0.356, 3.18, -14.168], [-6.738, 4.479, -14.205], [-0.393, 0.653, -14.144], [-8.861, 3.232, -14.165], [-11.01, 4.489, -14.202], [-4.635, 0.641, -14.106], [-6.718, 1.962, -14.154], [-2.509, 4.474, -14.126], [-2.503, 1.946, -14.078], [-11.639, 0.687, -12.312], [-7.389, 0.636, -12.294], [-5.311, 4.484, -12.279], [-0.962, 4.513, -12.274], [-9.508, 1.868, -12.291], [-9.532, 4.593, -12.276], [-3.201, 0.586, -12.159], [-1.056, 1.95, -12.082], [-5.269, 1.985, -12.086], [-11.571, 3.174, -11.999], [-7.524, 3.194, -11.958], [-3.154, 3.226, -11.85], [-4.694, 3.221, -10.239], [-1.704, 3.204, -10.302], [-4.748, 0.092, -10.168], [-1.607, 0.108, -10.176], [-7.989, 0.085, -10.138], [-11.17, 0.077, -10.139], [-11.191, 3.253, -10.121], [-7.922, 3.253, -10.097], [-0.072, 2.59, -9.262], [-6.294, 2.588, -9.238], [-9.564, 2.607, -9.222], [-6.352, 0.646, -9.168], [-0.029, 0.648, -9.148], [-9.575, 0.66, -9.151], [-3.176, 0.641, -9.127], [-3.196, 2.573, -9.146], [-0.024, 3.233, -7.404], [-6.354, 3.233, -7.387], [-9.566, 3.24, -7.377], [-6.368, 5.188, -7.349], [-3.185, 3.236, -7.341], [-0.011, 5.19, -7.338], [-9.567, 5.195, -7.334], [-3.184, 5.186, -7.313], [-7.965, 0.638, -6.434], [-11.166, 0.638, -6.43], [-4.782, 0.637, -6.42], [-11.17, 2.594, -6.464], [-1.594, 0.637, -6.411], [-7.963, 2.594, -6.46], [-1.585, 2.586, -6.43], [-4.788, 2.588, -6.427], [-4.784, -0.001, -4.586], [-4.782, 3.238, -4.599], [-1.593, -0.002, -4.582], [-1.593, 3.238, -4.6], [-11.16, -0.0, -4.594], [-11.163, 3.236, -4.618], [-7.97, -0.0, -4.596], [-7.969, 3.236, -4.615], [-6.377, 2.599, -3.682], [-6.377, 0.642, -3.682], [-3.188, 2.599, -3.682], [-3.188, 0.642, -3.682], [0.0, 2.599, -3.682], [0.0, 0.642, -3.682], [-9.565, 2.599, -3.682], [-9.565, 0.642, -3.682], [-3.188, 0.002, -1.841], [-3.188, 3.239, -1.841], [0.0, 0.002, -1.841], [0.0, 3.239, -1.841], [-9.565, 0.002, -1.841], [-9.565, 3.239, -1.841], [-6.377, 0.002, -1.841], [-6.377, 3.239, -1.841], [-4.783, 2.599, -0.92], [-4.783, 0.642, -0.92], [-1.594, 2.599, -0.92], [-1.594, 0.642, -0.92], [-11.16, 2.599, -0.92], [-11.16, 0.642, -0.92], [-7.971, 2.599, -0.92], [-7.971, 0.642, -0.92], [-1.594, 0.002, 0.92], [-1.594, 3.239, 0.92], [-11.16, 0.002, 0.92], [-11.16, 3.239, 0.92], [-7.971, 0.002, 0.92], [-7.971, 3.239, 0.92], [-4.783, 0.002, 0.92], [-4.783, 3.239, 0.92], [-3.188, 2.599, 1.841], [-3.188, 0.642, 1.841], [0.0, 2.599, 1.841], [0.0, 0.642, 1.841], [-9.565, 2.599, 1.841], [-9.565, 0.642, 1.841], [-6.377, 2.599, 1.841], [-6.377, 0.642, 1.841], [0.0, 0.002, 3.682], [0.0, 3.239, 3.682], [-9.565, 0.002, 3.682], [-9.565, 3.239, 3.682], [-6.377, 0.002, 3.682], [-6.377, 3.239, 3.682], [-3.188, 0.002, 3.682], [-3.188, 3.239, 3.682], [-1.593, 2.598, 4.594], [-1.591, 0.64, 4.616], [-11.161, 2.596, 4.582], [-11.161, 0.642, 4.599], [-7.97, 2.597, 4.586], [-7.972, 0.642, 4.598], [-4.784, 2.598, 4.596], [-4.785, 0.64, 4.613], [-7.968, 5.187, 6.426], [-11.17, 5.186, 6.429], [-4.792, 5.194, 6.458], [-1.586, 5.194, 6.463], [-11.162, 3.237, 6.41], [-7.973, 3.237, 6.419], [-1.589, 3.239, 6.429], [-4.791, 3.238, 6.433], [-9.571, 2.592, 7.311], [-3.188, 2.601, 7.332], [-12.745, 2.596, 7.337], [-9.57, 0.643, 7.34], [-6.387, 2.594, 7.348], [-3.19, 0.646, 7.374], [-6.401, 0.639, 7.385], [-12.731, 0.639, 7.402], [-9.56, 5.174, 9.145], [-9.58, 3.243, 9.125], [-12.728, 3.25, 9.146], [-3.182, 3.262, 9.149], [-6.404, 3.248, 9.165], [-3.193, 5.21, 9.22], [-6.462, 5.19, 9.236], [-12.686, 5.192, 9.26], [-4.836, 0.662, 10.096], [-1.567, 0.663, 10.117], [-1.586, 2.68, 10.136], [-4.767, 2.688, 10.136], [-11.15, 2.71, 10.174], [-8.008, 2.695, 10.166], [-11.054, 0.612, 10.299], [-8.063, 0.628, 10.239], [-9.616, 0.638, 11.848], [-5.244, 0.605, 11.954], [-1.196, 0.585, 11.996], [-7.498, 4.593, 12.078], [-11.713, 4.556, 12.079], [-9.568, 3.192, 12.156], [-3.236, 2.005, 12.272], [-3.262, 4.473, 12.286], [-11.808, 1.926, 12.271], [-7.458, 1.896, 12.276], [-5.38, 3.24, 12.289], [-1.13, 3.294, 12.309], [-10.269, 4.551, 14.075], [-10.263, 1.885, 14.122], [-6.054, 4.566, 14.149], [-8.137, 3.246, 14.102], [-1.762, 1.9, 14.198], [-3.911, 0.642, 14.16], [-12.379, 3.258, 14.141], [-12.416, 0.592, 14.163], [-8.165, 0.602, 14.15], [-6.033, 1.89, 14.201], [-1.792, 4.562, 14.222], [-3.943, 3.222, 14.221], [-10.974, 0.622, 16.129], [-2.465, 0.643, 16.205], [-6.741, 0.625, 16.162], [-0.344, 4.522, 16.19], [-4.59, 4.536, 16.173], [-8.855, 4.518, 16.142], [-0.332, 1.924, 16.177], [-4.591, 1.921, 16.19], [-8.842, 1.927, 16.138], [-2.459, 3.222, 16.191], [-6.71, 3.236, 16.151], [-10.952, 3.224, 16.129], [-9.55, 3.217, 18.153], [-1.033, 3.217, 18.193], [-5.291, 3.234, 18.173], [-11.668, 1.928, 18.174], [-3.168, 1.933, 18.198], [-7.415, 1.933, 18.149], [-11.668, 4.517, 18.174], [-3.162, 4.523, 18.189], [-7.421, 4.523, 18.157], [-1.037, 0.632, 18.198], [-5.291, 0.625, 18.173], [-9.546, 0.631, 18.149], [-8.116, 0.642, 20.142], [-12.361, 0.621, 20.218], [-3.84, 0.624, 20.184], [-10.238, 4.52, 20.157], [-1.726, 4.517, 20.204], [-5.992, 4.535, 20.172], [-10.249, 1.922, 20.17], [-1.739, 1.926, 20.208], [-5.99, 1.92, 20.156], [-12.383, 3.222, 20.218], [-3.872, 3.235, 20.195], [-8.123, 3.221, 20.155]]}}, {"contact_face": "(001)", "contact_strains_percent": [5.2, -3.1], "area_angstrom2": 49.7, "formula": "Ga48N48Ni50V19", "electron_barrier_eV": 0.73, "hole_barrier_eV": 2.42, "interface_energy_J_per_m2": 1.63, "rough_electron_barriers_at_the_semiconductors_upper_and_lower_faces_from_the_field_in_its_middle_eV": [0.79, 0.67], "k_mesh": [6, 4, 1], "largest_force_eV_per_angstrom": 0.079, "relaxation_settled": true, "thickest_mixed_layer_angstrom": 0.0, "contact_atoms": 69, "contact_atoms_over_3.6_angstrom_from_the_semiconductors": 42, "structure_from_the_learned_potential": {"lattice_angstrom": [[0.0, 5.194, 0.0], [-9.565, 0.0, 0.0], [-2.393, -0.138, 38.086]], "species": ["Ni", "Ni", "Ni", "Ni", "Ni", "Ni", "Ni", "Ni", "Ni", "Ni", "Ni", "V", "V", "V", "V", "N", "Ga", "N", "N", "Ga", "Ga", "Ga", "N", "Ga", "Ga", "N", "N", "N", "N", "N", "Ga", "Ga", "Ga", "Ga", "N", "Ga", "N", "Ga", "N", "Ga", "N", "Ga", "N", "Ga", "N", "Ga", "N", "Ga", "N", "Ga", "N", "Ga", "N", "Ga", "N", "Ga", "N", "Ga", "N", "Ga", "N", "Ga", "N", "Ga", "N", "Ga", "N", "Ga", "N", "Ga", "N", "Ga", "N", "Ga", "N", "Ga", "N", "Ga", "N", "Ga", "N", "Ga", "Ga", "Ga", "N", "N", "N", "N", "Ga", "N", "N", "Ga", "Ga", "Ga", "N", "Ga", "Ga", "N", "N", "N", "N", "Ga", "Ga", "Ga", "N", "Ga", "Ga", "N", "N", "N", "Ga", "V", "V", "V", "Ni", "Ni", "Ni", "Ni", "Ni", "Ni", "Ni", "Ni", "Ni", "Ni", "Ni", "V", "Ni", "V", "Ni", "V", "Ni", "V", "Ni", "Ni", "Ni", "Ni", "Ni", "Ni", "Ni", "Ni", "Ni", "V", "Ni", "V", "Ni", "V", "Ni", "V", "Ni", "Ni", "Ni", "Ni", "Ni", "Ni", "Ni", "Ni", "Ni", "V", "Ni", "V", "Ni", "V", "Ni", "V", "Ni"], "cartesian_positions_angstrom": [[-8.406, 2.106, -12.625], [-1.16, 2.106, -12.623], [-8.382, 4.802, -12.631], [-1.188, 4.801, -12.632], [-3.561, 4.73, -12.405], [-6.007, 4.73, -12.405], [-5.998, 2.01, -12.379], [-3.566, 2.011, -12.379], [-4.783, 3.354, -10.802], [-2.015, 3.393, -10.826], [-7.549, 3.393, -10.832], [-2.167, 0.872, -10.66], [-7.404, 0.875, -10.657], [-0.0, 4.568, -10.649], [-4.788, 0.446, -10.294], [-9.564, 0.627, -9.328], [-0.006, 2.541, -9.316], [-3.276, 0.687, -9.15], [-6.295, 0.689, -9.147], [-6.222, 2.737, -9.098], [-3.347, 2.735, -9.098], [-9.565, 5.154, -7.441], [-0.001, 3.193, -7.429], [-3.19, 5.212, -7.322], [-6.376, 5.212, -7.32], [-3.2, 3.263, -7.279], [-6.366, 3.264, -7.278], [-1.567, 0.628, -6.478], [-7.999, 0.628, -6.476], [-4.783, 0.654, -6.414], [-1.57, 2.584, -6.447], [-7.995, 2.585, -6.447], [-4.783, 2.598, -6.367], [-4.782, 0.003, -4.569], [-4.783, 3.25, -4.57], [-1.587, -0.001, -4.601], [-1.59, 3.233, -4.619], [-7.978, -0.002, -4.6], [-7.976, 3.233, -4.619], [-6.377, 2.599, -3.682], [-6.377, 0.642, -3.682], [-3.188, 2.599, -3.682], [-3.188, 0.642, -3.682], [0.0, 2.599, -3.682], [0.0, 0.642, -3.682], [-3.188, 0.002, -1.841], [-3.188, 3.239, -1.841], [0.0, 0.002, -1.841], [0.0, 3.239, -1.841], [-6.377, 0.002, -1.841], [-6.377, 3.239, -1.841], [-4.783, 2.599, -0.92], [-4.783, 0.642, -0.92], [-1.594, 2.599, -0.92], [-1.594, 0.642, -0.92], [-7.971, 2.599, -0.92], [-7.971, 0.642, -0.92], [-1.594, 0.002, 0.92], [-1.594, 3.239, 0.92], [-7.971, 0.002, 0.92], [-7.971, 3.239, 0.92], [-4.783, 0.002, 0.92], [-4.783, 3.239, 0.92], [-3.188, 2.599, 1.841], [-3.188, 0.642, 1.841], [0.0, 2.599, 1.841], [0.0, 0.642, 1.841], [-6.377, 2.599, 1.841], [-6.377, 0.642, 1.841], [0.0, 0.002, 3.682], [0.0, 3.239, 3.682], [-6.377, 0.002, 3.682], [-6.377, 3.239, 3.682], [-3.188, 0.002, 3.682], [-3.188, 3.239, 3.682], [-1.597, 2.599, 4.59], [-1.599, 0.644, 4.6], [-7.967, 2.599, 4.59], [-7.967, 0.644, 4.6], [-4.782, 2.6, 4.593], [-4.783, 0.644, 4.604], [-7.951, 5.195, 6.425], [-1.613, 5.195, 6.425], [-4.782, 5.198, 6.431], [-4.782, 3.243, 6.444], [-1.608, 3.239, 6.444], [-7.957, 3.239, 6.444], [0.0, 0.644, 7.306], [0.001, 2.594, 7.313], [-3.202, 0.641, 7.378], [-6.363, 0.641, 7.378], [-6.363, 2.599, 7.358], [-3.2, 2.599, 7.359], [0.001, 5.178, 9.1], [0.001, 3.23, 9.171], [-3.23, 5.2, 9.215], [-6.333, 5.2, 9.216], [-6.353, 3.242, 9.227], [-3.21, 3.242, 9.227], [-1.58, 0.642, 10.015], [-7.984, 0.643, 10.016], [-1.593, 2.584, 10.063], [-7.97, 2.585, 10.062], [-4.781, 2.612, 10.181], [-4.782, 0.66, 10.224], [-1.488, 5.255, 11.823], [-8.079, 5.258, 11.824], [-1.572, 3.217, 11.922], [-7.991, 3.218, 11.922], [-4.781, 3.285, 12.077], [-4.78, 0.259, 12.218], [-9.564, 3.088, 12.958], [-6.429, 3.201, 13.039], [-3.133, 3.195, 13.04], [-0.003, 0.686, 13.465], [-6.767, 0.732, 13.504], [-2.796, 0.734, 13.506], [-8.337, 4.491, 14.957], [-1.23, 4.492, 14.96], [-8.335, 2.03, 15.004], [-1.233, 2.033, 15.006], [-3.632, 4.511, 15.14], [-5.932, 4.509, 15.138], [-5.933, 2.08, 15.179], [-3.631, 2.08, 15.184], [-7.185, 0.662, 16.741], [-4.783, 0.691, 16.824], [-4.784, 3.319, 16.926], [-2.365, 3.289, 16.804], [-2.383, 0.667, 16.747], [-0.001, 0.672, 16.656], [-0.001, 3.295, 16.749], [-7.202, 3.285, 16.797], [-5.999, 1.964, 18.562], [-6.0, 4.608, 18.572], [-3.572, 4.613, 18.579], [-3.574, 1.968, 18.569], [-1.188, 1.964, 18.53], [-1.187, 4.603, 18.537], [-8.38, 4.598, 18.53], [-8.38, 1.959, 18.522], [0.011, 0.686, 20.318], [-7.189, 0.682, 20.335], [-7.189, 3.277, 20.304], [-4.797, 3.288, 20.294], [-4.799, 0.693, 20.329], [-2.38, 0.697, 20.332], [-2.38, 3.293, 20.299], [0.011, 3.282, 20.291], [-8.36, 1.992, 22.094], [-8.361, 4.554, 22.099], [-5.994, 4.557, 22.094], [-5.996, 1.994, 22.088], [-3.606, 2.012, 22.052], [-3.608, 4.577, 22.055], [-1.176, 4.575, 22.061], [-1.178, 2.01, 22.058], [-2.395, 0.723, 23.721], [0.038, 0.682, 23.828], [0.023, 3.243, 23.879], [-7.175, 3.256, 23.957], [-7.176, 0.662, 23.906], [-4.825, 0.685, 23.825], [-4.809, 3.245, 23.874], [-2.394, 3.321, 23.776]]}, "structure_relaxed_in_r2scan": {"lattice_angstrom": [[0.0, 5.194, 0.0], [-9.565, 0.0, 0.0], [-2.385, -0.155, 38.015]], "species": ["Ni", "Ni", "Ni", "Ni", "Ni", "Ni", "Ni", "Ni", "Ni", "Ni", "Ni", "V", "V", "V", "V", "N", "Ga", "N", "N", "Ga", "Ga", "Ga", "N", "Ga", "Ga", "N", "N", "N", "N", "N", "Ga", "Ga", "Ga", "Ga", "N", "Ga", "N", "Ga", "N", "Ga", "N", "Ga", "N", "Ga", "N", "Ga", "N", "Ga", "N", "Ga", "N", "Ga", "N", "Ga", "N", "Ga", "N", "Ga", "N", "Ga", "N", "Ga", "N", "Ga", "N", "Ga", "N", "Ga", "N", "Ga", "N", "Ga", "N", "Ga", "N", "Ga", "N", "Ga", "N", "Ga", "N", "Ga", "Ga", "Ga", "N", "N", "N", "N", "Ga", "N", "N", "Ga", "Ga", "Ga", "N", "Ga", "Ga", "N", "N", "N", "N", "Ga", "Ga", "Ga", "N", "Ga", "Ga", "N", "N", "N", "Ga", "V", "V", "V", "Ni", "Ni", "Ni", "Ni", "Ni", "Ni", "Ni", "Ni", "Ni", "Ni", "Ni", "V", "Ni", "V", "Ni", "V", "Ni", "V", "Ni", "Ni", "Ni", "Ni", "Ni", "Ni", "Ni", "Ni", "Ni", "V", "Ni", "V", "Ni", "V", "Ni", "V", "Ni", "Ni", "Ni", "Ni", "Ni", "Ni", "Ni", "Ni", "Ni", "V", "Ni", "V", "Ni", "V", "Ni", "V", "Ni"], "cartesian_positions_angstrom": [[-8.411, 2.108, -12.6], [-1.162, 2.11, -12.605], [-8.386, 4.827, -12.634], [-1.185, 4.83, -12.636], [-3.542, 4.78, -12.363], [-6.026, 4.779, -12.359], [-6.008, 2.039, -12.326], [-3.561, 2.04, -12.331], [-4.782, 3.421, -10.788], [-2.006, 3.404, -10.805], [-7.562, 3.404, -10.804], [-2.011, 0.952, -10.547], [-7.555, 0.95, -10.546], [-0.003, 4.554, -10.697], [-4.782, 0.462, -10.238], [-9.566, 0.653, -9.345], [0.001, 2.572, -9.277], [-3.259, 0.699, -9.14], [-6.307, 0.699, -9.14], [-6.185, 2.76, -9.104], [-3.38, 2.76, -9.103], [-9.565, 5.176, -7.458], [0.0, 3.221, -7.395], [-3.191, 5.21, -7.324], [-6.374, 5.21, -7.324], [-3.2, 3.269, -7.261], [-6.365, 3.269, -7.262], [-1.568, 0.642, -6.472], [-7.997, 0.642, -6.472], [-4.783, 0.661, -6.408], [-1.574, 2.597, -6.449], [-7.99, 2.597, -6.45], [-4.783, 2.606, -6.368], [-4.783, 0.003, -4.579], [-4.783, 3.251, -4.555], [-1.586, -0.0, -4.613], [-1.59, 3.236, -4.603], [-7.979, -0.0, -4.613], [-7.975, 3.236, -4.603], [-6.377, 2.599, -3.682], [-6.377, 0.642, -3.682], [-3.188, 2.599, -3.682], [-3.188, 0.642, -3.682], [0.0, 2.599, -3.682], [0.0, 0.642, -3.682], [-3.188, 0.002, -1.841], [-3.188, 3.239, -1.841], [0.0, 0.002, -1.841], [0.0, 3.239, -1.841], [-6.377, 0.002, -1.841], [-6.377, 3.239, -1.841], [-4.783, 2.599, -0.92], [-4.783, 0.642, -0.92], [-1.594, 2.599, -0.92], [-1.594, 0.642, -0.92], [-7.971, 2.599, -0.92], [-7.971, 0.642, -0.92], [-1.594, 0.002, 0.92], [-1.594, 3.239, 0.92], [-7.971, 0.002, 0.92], [-7.971, 3.239, 0.92], [-4.783, 0.002, 0.92], [-4.783, 3.239, 0.92], [-3.188, 2.599, 1.841], [-3.188, 0.642, 1.841], [0.0, 2.599, 1.841], [0.0, 0.642, 1.841], [-6.377, 2.599, 1.841], [-6.377, 0.642, 1.841], [0.0, 0.002, 3.682], [0.0, 3.239, 3.682], [-6.377, 0.002, 3.682], [-6.377, 3.239, 3.682], [-3.188, 0.002, 3.682], [-3.188, 3.239, 3.682], [-1.598, 2.597, 4.598], [-1.599, 0.643, 4.593], [-7.967, 2.597, 4.598], [-7.966, 0.643, 4.592], [-4.783, 2.598, 4.601], [-4.783, 0.642, 4.597], [-7.952, 5.193, 6.429], [-1.615, 5.193, 6.429], [-4.783, 5.196, 6.437], [-4.783, 3.241, 6.439], [-1.611, 3.236, 6.439], [-7.956, 3.236, 6.439], [-0.001, 0.643, 7.289], [-0.001, 2.592, 7.321], [-3.202, 0.639, 7.367], [-6.365, 0.638, 7.367], [-6.363, 2.595, 7.371], [-3.204, 2.595, 7.372], [-0.001, 5.18, 9.1], [-0.001, 3.233, 9.158], [-3.231, 5.2, 9.227], [-6.336, 5.2, 9.227], [-6.354, 3.243, 9.22], [-3.213, 3.243, 9.221], [-1.58, 0.641, 10.0], [-7.987, 0.641, 9.998], [-1.595, 2.578, 10.06], [-7.972, 2.577, 10.059], [-4.784, 2.605, 10.193], [-4.784, 0.659, 10.208], [-1.457, 5.262, 11.83], [-8.113, 5.261, 11.828], [-1.56, 3.227, 11.897], [-8.007, 3.227, 11.896], [-4.784, 3.274, 12.079], [-4.784, 0.266, 12.23], [-9.566, 3.064, 12.948], [-6.438, 3.2, 13.038], [-3.129, 3.196, 13.039], [-0.0, 0.744, 13.462], [-6.772, 0.756, 13.478], [-2.801, 0.758, 13.478], [-8.344, 4.507, 14.928], [-1.215, 4.508, 14.933], [-8.332, 2.058, 15.008], [-1.226, 2.06, 15.014], [-3.63, 4.528, 15.108], [-5.922, 4.527, 15.099], [-5.924, 2.098, 15.156], [-3.626, 2.1, 15.166], [-7.165, 0.674, 16.722], [-4.779, 0.704, 16.807], [-4.78, 3.338, 16.911], [-2.363, 3.317, 16.776], [-2.392, 0.677, 16.732], [0.004, 0.674, 16.622], [0.004, 3.308, 16.757], [-7.194, 3.314, 16.76], [-5.992, 1.987, 18.542], [-5.993, 4.622, 18.553], [-3.571, 4.625, 18.562], [-3.571, 1.99, 18.549], [-1.182, 1.977, 18.499], [-1.181, 4.619, 18.514], [-8.374, 4.615, 18.504], [-8.373, 1.974, 18.49], [0.022, 0.702, 20.291], [-7.183, 0.697, 20.309], [-7.185, 3.295, 20.282], [-4.792, 3.302, 20.272], [-4.798, 0.71, 20.311], [-2.375, 0.707, 20.304], [-2.372, 3.305, 20.272], [0.016, 3.295, 20.256], [-8.35, 2.013, 22.063], [-8.353, 4.569, 22.073], [-5.99, 4.572, 22.067], [-5.994, 2.016, 22.058], [-3.599, 2.026, 22.016], [-3.602, 4.588, 22.017], [-1.167, 4.586, 22.022], [-1.17, 2.024, 22.021], [-2.386, 0.723, 23.662], [0.057, 0.716, 23.792], [0.024, 3.257, 23.842], [-7.17, 3.272, 23.968], [-7.171, 0.676, 23.875], [-4.831, 0.716, 23.781], [-4.799, 3.26, 23.838], [-2.387, 3.322, 23.739]]}}, {"contact_face": "(103)", "contact_strains_percent": [0.7, -0.8], "area_angstrom2": 66.2, "formula": "Ga64N64Ni57V20", "electron_barrier_eV": 0.85, "hole_barrier_eV": 2.3, "interface_energy_J_per_m2": 2.11, "rough_electron_barriers_at_the_semiconductors_upper_and_lower_faces_from_the_field_in_its_middle_eV": [0.69, 1.01], "k_mesh": [4, 4, 1], "largest_force_eV_per_angstrom": 0.094, "relaxation_settled": true, "thickest_mixed_layer_angstrom": 1.0, "contact_atoms": 77, "contact_atoms_over_3.6_angstrom_from_the_semiconductors": 44, "structure_from_the_learned_potential": {"lattice_angstrom": [[6.377, 5.194, 0.0], [-6.377, 5.194, 0.0], [4.081, 0.785, 35.186]], "species": ["Ni", "Ni", "Ni", "V", "V", "V", "Ni", "Ni", "Ni", "Ni", "Ni", "Ni", "Ni", "Ni", "Ni", "V", "V", "Ni", "Ga", "Ni", "V", "N", "N", "Ga", "N", "Ga", "Ni", "Ga", "N", "Ga", "Ga", "N", "N", "N", "Ga", "N", "Ga", "N", "N", "Ga", "Ga", "N", "Ga", "N", "Ga", "Ga", "N", "Ga", "N", "Ga", "N", "Ga", "N", "Ga", "N", "Ga", "N", "Ga", "N", "Ga", "N", "Ga", "N", "Ga", "N", "Ga", "N", "Ga", "N", "Ga", "N", "Ga", "N", "Ga", "N", "Ga", "N", "Ga", "N", "Ga", "N", "Ga", "N", "Ga", "N", "Ga", "N", "Ga", "N", "Ga", "N", "Ga", "N", "Ga", "N", "Ga", "N", "Ga", "N", "Ga", "N", "Ga", "N", "Ga", "N", "Ga", "N", "Ga", "N", "Ga", "Ga", "Ga", "Ga", "N", "N", "N", "N", "Ga", "N", "Ga", "N", "N", "N", "Ga", "Ga", "N", "Ga", "N", "Ga", "Ga", "Ga", "N", "N", "Ga", "N", "Ga", "N", "N", "Ga", "N", "Ga", "N", "N", "Ga", "Ga", "Ga", "N", "Ga", "Ni", "N", "V", "Ni", "V", "Ni", "Ni", "Ni", "Ni", "Ni", "Ni", "Ni", "V", "V", "V", "Ni", "Ni", "Ni", "Ni", "Ni", "Ni", "Ni", "Ni", "Ni", "V", "V", "V", "Ni", "Ni", "Ni", "Ni", "Ni", "Ni", "Ni", "Ni", "Ni", "V", "V", "V", "Ni", "Ni", "Ni", "Ni", "Ni", "Ni", "Ni", "Ni", "Ni", "V", "V", "V", "Ni", "Ni", "Ni", "Ni", "Ni", "Ni"], "cartesian_positions_angstrom": [[-0.917, 2.311, -13.092], [-0.896, 9.252, -13.046], [-0.908, 5.76, -12.999], [1.597, 2.328, -12.702], [-4.802, 4.051, -12.573], [1.506, 5.721, -12.531], [3.971, 5.788, -12.15], [-2.304, 7.498, -12.1], [-2.321, 4.014, -11.993], [0.136, 0.648, -11.696], [0.094, 3.994, -11.588], [0.099, 7.516, -11.548], [2.514, 7.538, -11.148], [2.575, 3.891, -11.139], [-3.781, 5.848, -11.033], [4.942, 4.184, -10.551], [-1.338, 5.75, -10.372], [1.081, 9.392, -10.22], [0.995, 2.25, -10.188], [1.507, 5.655, -9.979], [4.692, 6.529, -9.946], [6.1, 5.314, -9.408], [3.296, 5.571, -9.32], [-2.993, 3.583, -9.354], [-2.91, 5.724, -9.228], [-2.952, 7.771, -9.212], [-0.454, 3.651, -9.203], [0.005, 7.662, -9.097], [-0.102, 5.655, -8.997], [-0.019, 10.32, -7.421], [3.196, 5.132, -7.394], [3.193, 3.171, -7.362], [-3.18, 3.324, -7.371], [0.02, 8.357, -7.303], [-3.171, 5.267, -7.268], [-0.04, 3.278, -7.316], [0.004, 5.187, -7.124], [4.784, 5.811, -6.495], [-4.835, 5.833, -6.501], [1.546, 2.592, -6.488], [-1.607, 2.588, -6.478], [1.664, 5.836, -6.426], [1.656, 7.793, -6.443], [-1.608, 5.868, -6.348], [-1.596, 7.796, -6.377], [1.614, 5.18, -4.574], [1.594, 3.223, -4.626], [-1.602, 5.165, -4.541], [-1.601, 3.214, -4.611], [4.784, 5.214, -4.605], [-1.595, 8.458, -4.579], [-4.794, 5.198, -4.604], [1.6, 8.436, -4.61], [0.0, 2.599, -3.682], [0.0, 0.642, -3.682], [-3.188, 2.599, -3.682], [3.188, 5.836, -3.682], [3.188, 2.599, -3.682], [-3.188, 5.836, -3.682], [0.0, 7.792, -3.682], [0.0, 5.836, -3.682], [3.188, 5.196, -1.841], [3.188, 3.239, -1.841], [0.0, 5.196, -1.841], [0.0, 3.239, -1.841], [0.0, 0.002, -1.841], [0.0, 8.433, -1.841], [-3.188, 5.196, -1.841], [-3.188, 3.239, -1.841], [1.594, 2.599, -0.92], [-4.783, 5.836, -0.92], [-1.594, 2.599, -0.92], [4.783, 5.836, -0.92], [-1.594, 7.792, -0.92], [-1.594, 5.836, -0.92], [1.594, 7.792, -0.92], [1.594, 5.836, -0.92], [4.783, 5.196, 0.92], [-1.594, 8.433, 0.92], [1.594, 5.196, 0.92], [1.594, 3.239, 0.92], [-4.783, 5.196, 0.92], [1.594, 8.433, 0.92], [-1.594, 5.196, 0.92], [-1.594, 3.239, 0.92], [3.188, 2.599, 1.841], [-3.188, 5.836, 1.841], [0.0, 2.599, 1.841], [0.0, 0.642, 1.841], [0.0, 7.792, 1.841], [0.0, 5.836, 1.841], [-3.188, 2.599, 1.841], [3.188, 5.836, 1.841], [0.0, 0.002, 3.682], [0.0, 8.433, 3.682], [3.188, 5.196, 3.682], [3.188, 3.239, 3.682], [-3.188, 5.196, 3.682], [-3.188, 3.239, 3.682], [0.0, 5.196, 3.682], [0.0, 3.239, 3.682], [-1.594, 7.793, 4.595], [-1.594, 5.837, 4.609], [1.598, 2.598, 4.584], [-4.784, 5.837, 4.601], [1.589, 7.791, 4.584], [1.594, 5.836, 4.605], [-1.591, 2.596, 4.583], [4.782, 5.834, 4.611], [-4.787, 5.194, 6.423], [1.595, 5.198, 6.432], [-1.59, 5.195, 6.438], [4.781, 5.196, 6.443], [-1.581, 3.235, 6.43], [1.608, 3.243, 6.431], [1.576, 8.432, 6.435], [-1.596, 8.435, 6.451], [3.184, 7.779, 7.286], [-3.197, 5.846, 7.35], [0.026, 2.588, 7.318], [0.005, 5.843, 7.373], [0.005, 0.629, 7.376], [3.182, 5.824, 7.38], [-3.188, 7.796, 7.348], [-0.011, 7.794, 7.358], [-3.209, 3.261, 9.103], [-3.233, 5.206, 9.165], [0.053, 3.26, 9.156], [0.035, 5.198, 9.196], [0.0, 10.379, 9.214], [3.182, 5.186, 9.228], [3.192, 3.234, 9.237], [-0.026, 8.413, 9.261], [-1.591, 2.657, 9.902], [4.784, 5.912, 10.046], [1.635, 7.761, 10.049], [-1.605, 5.766, 10.092], [-4.801, 5.861, 10.146], [-1.606, 7.722, 10.146], [1.599, 5.82, 10.185], [1.579, 2.612, 10.159], [1.916, 8.5, 11.777], [-1.426, 3.044, 11.818], [-1.737, 5.066, 11.89], [4.829, 5.995, 11.946], [-4.748, 5.328, 12.026], [1.548, 3.268, 12.082], [1.53, 5.368, 12.135], [3.44, 3.064, 12.19], [-1.15, 7.812, 12.652], [0.671, 8.232, 12.992], [-2.925, 3.013, 13.114], [-0.08, 3.164, 13.073], [-2.992, 6.263, 13.414], [-0.425, 6.117, 13.474], [3.509, 5.051, 13.507], [6.108, 5.184, 13.67], [1.901, 6.574, 14.321], [2.168, 3.098, 14.313], [-4.409, 4.769, 14.426], [-1.762, 8.267, 14.48], [4.515, 6.674, 14.798], [-1.894, 4.701, 14.805], [0.572, 4.714, 15.229], [0.614, 1.497, 15.277], [0.555, 8.295, 15.352], [-3.378, 3.056, 15.727], [-3.303, 6.561, 15.756], [3.043, 4.846, 15.788], [5.509, 4.858, 16.161], [-0.877, 3.095, 16.271], [-0.866, 6.528, 16.136], [1.56, 6.5, 16.744], [-4.808, 4.872, 16.756], [1.643, 3.115, 16.722], [4.052, 6.561, 17.232], [-2.332, 4.814, 17.217], [-2.276, 8.294, 17.177], [0.14, 1.377, 17.709], [0.131, 4.824, 17.695], [0.136, 8.283, 17.719], [2.612, 4.825, 18.227], [2.585, 8.277, 18.203], [-3.761, 6.571, 18.203], [-1.307, 6.556, 18.642], [5.086, 4.834, 18.652], [-1.333, 3.088, 18.723], [1.151, 6.542, 19.208], [-5.216, 4.834, 19.188], [1.152, 3.102, 19.191], [3.61, 6.555, 19.697], [-2.766, 4.815, 19.677], [3.636, 3.11, 19.655], [-0.304, 4.821, 20.16], [-0.283, 8.289, 20.143], [-0.298, 1.366, 20.175], [-4.189, 6.585, 20.639], [2.154, 4.815, 20.711], [2.177, 8.273, 20.678], [-1.734, 6.554, 21.088], [4.627, 4.834, 21.132], [-1.753, 3.086, 21.179], [0.73, 6.529, 21.71], [-5.636, 4.839, 21.629], [0.704, 3.102, 21.649]]}, "structure_relaxed_in_r2scan": {"lattice_angstrom": [[6.377, 5.194, 0.0], [-6.377, 5.194, 0.0], [4.01, 0.894, 35.211]], "species": ["Ni", "Ni", "Ni", "V", "V", "V", "Ni", "Ni", "Ni", "Ni", "Ni", "Ni", "Ni", "Ni", "Ni", "V", "V", "Ni", "Ga", "Ni", "V", "N", "N", "Ga", "N", "Ga", "Ni", "Ga", "N", "Ga", "Ga", "N", "N", "N", "Ga", "N", "Ga", "N", "N", "Ga", "Ga", "N", "Ga", "N", "Ga", "Ga", "N", "Ga", "N", "Ga", "N", "Ga", "N", "Ga", "N", "Ga", "N", "Ga", "N", "Ga", "N", "Ga", "N", "Ga", "N", "Ga", "N", "Ga", "N", "Ga", "N", "Ga", "N", "Ga", "N", "Ga", "N", "Ga", "N", "Ga", "N", "Ga", "N", "Ga", "N", "Ga", "N", "Ga", "N", "Ga", "N", "Ga", "N", "Ga", "N", "Ga", "N", "Ga", "N", "Ga", "N", "Ga", "N", "Ga", "N", "Ga", "N", "Ga", "N", "Ga", "Ga", "Ga", "Ga", "N", "N", "N", "N", "Ga", "N", "Ga", "N", "N", "N", "Ga", "Ga", "N", "Ga", "N", "Ga", "Ga", "Ga", "N", "N", "Ga", "N", "Ga", "N", "N", "Ga", "N", "Ga", "N", "N", "Ga", "Ga", "Ga", "N", "Ga", "Ni", "N", "V", "Ni", "V", "Ni", "Ni", "Ni", "Ni", "Ni", "Ni", "Ni", "V", "V", "V", "Ni", "Ni", "Ni", "Ni", "Ni", "Ni", "Ni", "Ni", "Ni", "V", "V", "V", "Ni", "Ni", "Ni", "Ni", "Ni", "Ni", "Ni", "Ni", "Ni", "V", "V", "V", "Ni", "Ni", "Ni", "Ni", "Ni", "Ni", "Ni", "Ni", "Ni", "V", "V", "V", "Ni", "Ni", "Ni", "Ni", "Ni", "Ni"], "cartesian_positions_angstrom": [[-0.866, 2.202, -13.07], [-0.823, 9.134, -13.096], [-0.84, 5.617, -13.035], [1.65, 2.202, -12.714], [-4.749, 3.948, -12.56], [1.604, 5.598, -12.568], [4.035, 5.653, -12.121], [-2.243, 7.338, -12.159], [-2.267, 3.915, -11.948], [0.205, 0.531, -11.626], [0.192, 3.936, -11.597], [0.169, 7.354, -11.543], [2.556, 7.417, -11.149], [2.681, 3.789, -11.182], [-3.746, 5.765, -10.995], [5.106, 3.914, -10.735], [-1.36, 5.68, -10.37], [1.16, 9.257, -10.193], [1.035, 2.232, -10.196], [1.502, 5.507, -10.043], [4.632, 6.46, -9.986], [5.992, 5.169, -9.518], [3.16, 5.953, -9.169], [-2.945, 3.469, -9.314], [-2.867, 5.758, -9.196], [-2.875, 7.817, -9.212], [-0.421, 3.625, -9.202], [0.003, 7.582, -9.072], [-0.074, 5.612, -8.98], [-0.035, 10.317, -7.485], [3.167, 5.193, -7.385], [3.196, 3.23, -7.357], [-3.186, 3.356, -7.33], [0.014, 8.367, -7.296], [-3.175, 5.286, -7.289], [-0.039, 3.298, -7.271], [-0.006, 5.195, -7.113], [4.791, 5.819, -6.494], [-4.849, 5.849, -6.524], [1.551, 2.608, -6.498], [-1.607, 2.594, -6.478], [1.643, 5.863, -6.388], [1.646, 7.814, -6.435], [-1.621, 5.894, -6.338], [-1.605, 7.822, -6.378], [1.611, 5.18, -4.575], [1.598, 3.225, -4.611], [-1.605, 5.17, -4.553], [-1.602, 3.22, -4.594], [4.787, 5.218, -4.62], [-1.595, 8.464, -4.563], [-4.797, 5.208, -4.629], [1.597, 8.449, -4.59], [0.0, 2.599, -3.682], [0.0, 0.642, -3.682], [-3.188, 2.599, -3.682], [3.188, 5.836, -3.682], [3.188, 2.599, -3.682], [-3.188, 5.836, -3.682], [0.0, 7.792, -3.682], [0.0, 5.836, -3.682], [3.188, 5.196, -1.841], [3.188, 3.239, -1.841], [0.0, 5.196, -1.841], [0.0, 3.239, -1.841], [0.0, 0.002, -1.841], [0.0, 8.433, -1.841], [-3.188, 5.196, -1.841], [-3.188, 3.239, -1.841], [1.594, 2.599, -0.92], [-4.783, 5.836, -0.92], [-1.594, 2.599, -0.92], [4.783, 5.836, -0.92], [-1.594, 7.792, -0.92], [-1.594, 5.836, -0.92], [1.594, 7.792, -0.92], [1.594, 5.836, -0.92], [4.783, 5.196, 0.92], [-1.594, 8.433, 0.92], [1.594, 5.196, 0.92], [1.594, 3.239, 0.92], [-4.783, 5.196, 0.92], [1.594, 8.433, 0.92], [-1.594, 5.196, 0.92], [-1.594, 3.239, 0.92], [3.188, 2.599, 1.841], [-3.188, 5.836, 1.841], [0.0, 2.599, 1.841], [0.0, 0.642, 1.841], [0.0, 7.792, 1.841], [0.0, 5.836, 1.841], [-3.188, 2.599, 1.841], [3.188, 5.836, 1.841], [0.0, 0.002, 3.682], [0.0, 8.433, 3.682], [3.188, 5.196, 3.682], [3.188, 3.239, 3.682], [-3.188, 5.196, 3.682], [-3.188, 3.239, 3.682], [0.0, 5.196, 3.682], [0.0, 3.239, 3.682], [-1.594, 7.793, 4.599], [-1.594, 5.838, 4.602], [1.595, 2.598, 4.589], [-4.784, 5.837, 4.595], [1.588, 7.792, 4.595], [1.594, 5.838, 4.599], [-1.592, 2.597, 4.59], [4.782, 5.836, 4.604], [-4.79, 5.197, 6.432], [1.592, 5.202, 6.439], [-1.593, 5.199, 6.443], [4.778, 5.199, 6.448], [-1.585, 3.24, 6.425], [1.594, 3.246, 6.42], [1.572, 8.435, 6.436], [-1.598, 8.438, 6.438], [3.183, 7.786, 7.304], [-3.198, 5.851, 7.339], [0.016, 2.593, 7.334], [0.001, 5.848, 7.362], [0.002, 0.635, 7.366], [3.181, 5.834, 7.368], [-3.196, 7.802, 7.341], [-0.021, 7.799, 7.373], [-3.206, 3.272, 9.108], [-3.231, 5.217, 9.174], [0.039, 3.269, 9.157], [0.028, 5.211, 9.207], [-0.006, 10.388, 9.225], [3.179, 5.198, 9.234], [3.169, 3.248, 9.182], [-0.047, 8.424, 9.251], [-1.595, 2.661, 9.943], [4.783, 5.92, 10.049], [1.618, 7.781, 10.055], [-1.608, 5.781, 10.087], [-4.802, 5.866, 10.13], [-1.65, 7.744, 10.161], [1.596, 5.844, 10.158], [1.583, 2.614, 10.146], [1.901, 8.502, 11.779], [-1.436, 3.049, 11.86], [-1.733, 5.081, 11.907], [4.866, 5.966, 11.977], [-4.723, 5.334, 12.038], [1.573, 3.278, 12.031], [1.585, 5.413, 12.127], [3.484, 3.068, 12.167], [-1.149, 7.806, 12.76], [0.669, 8.217, 13.01], [-2.89, 2.983, 13.158], [-0.003, 3.288, 13.042], [-2.988, 6.308, 13.396], [-0.393, 6.086, 13.487], [3.512, 5.018, 13.497], [6.129, 5.136, 13.692], [1.913, 6.553, 14.336], [2.191, 3.086, 14.325], [-4.377, 4.776, 14.435], [-1.759, 8.245, 14.553], [4.528, 6.614, 14.831], [-1.905, 4.731, 14.826], [0.592, 4.657, 15.225], [0.624, 1.509, 15.254], [0.576, 8.28, 15.36], [-3.355, 3.034, 15.717], [-3.296, 6.551, 15.758], [3.053, 4.828, 15.796], [5.538, 4.843, 16.178], [-0.882, 3.086, 16.259], [-0.831, 6.507, 16.166], [1.587, 6.498, 16.752], [-4.782, 4.846, 16.758], [1.642, 3.101, 16.751], [4.071, 6.539, 17.237], [-2.318, 4.806, 17.221], [-2.257, 8.28, 17.197], [0.152, 1.363, 17.715], [0.143, 4.806, 17.714], [0.149, 8.272, 17.739], [2.621, 4.808, 18.239], [2.595, 8.261, 18.205], [-3.754, 6.561, 18.217], [-1.3, 6.533, 18.667], [5.093, 4.82, 18.678], [-1.308, 3.078, 18.723], [1.162, 6.524, 19.214], [-5.204, 4.82, 19.192], [1.165, 3.093, 19.215], [3.628, 6.541, 19.702], [-2.755, 4.807, 19.679], [3.644, 3.092, 19.681], [-0.303, 4.806, 20.187], [-0.275, 8.267, 20.16], [-0.288, 1.36, 20.188], [-4.199, 6.584, 20.652], [2.168, 4.804, 20.718], [2.187, 8.255, 20.657], [-1.738, 6.549, 21.125], [4.64, 4.814, 21.144], [-1.749, 3.08, 21.192], [0.732, 6.49, 21.715], [-5.621, 4.813, 21.62], [0.722, 3.107, 21.683]]}}, {"contact_face": "(101)", "contact_strains_percent": [1.5, -5.7], "area_angstrom2": 66.2, "formula": "Ga72N72Ni54V19", "electron_barrier_eV": 1.0, "hole_barrier_eV": 2.15, "interface_energy_J_per_m2": 2.14, "rough_electron_barriers_at_the_semiconductors_upper_and_lower_faces_from_the_field_in_its_middle_eV": [0.79, 1.21], "k_mesh": [4, 4, 1], "largest_force_eV_per_angstrom": 0.06, "relaxation_settled": true, "thickest_mixed_layer_angstrom": 2.1, "contact_atoms": 73, "contact_atoms_over_3.6_angstrom_from_the_semiconductors": 37, "structure_from_the_learned_potential": {"lattice_angstrom": [[6.377, 0.0, 0.0], [0.0, 10.388, 0.0], [0.124, 5.097, 37.396]], "species": ["Ni", "Ni", "Ni", "Ni", "Ni", "Ni", "Ni", "Ni", "Ni", "Ni", "Ni", "Ni", "Ni", "Ni", "Ni", "V", "Ga", "V", "V", "Ni", "Ni", "V", "N", "Ni", "N", "Ga", "Ga", "N", "N", "Ni", "Ga", "Ga", "N", "Ga", "N", "Ga", "N", "Ga", "N", "N", "N", "Ga", "Ga", "N", "Ga", "N", "Ga", "Ga", "N", "Ga", "Ga", "N", "N", "Ga", "N", "N", "N", "N", "N", "Ga", "Ga", "Ga", "Ga", "Ga", "N", "Ga", "N", "Ga", "N", "Ga", "N", "Ga", "N", "Ga", "N", "Ga", "N", "Ga", "N", "Ga", "N", "Ga", "N", "Ga", "N", "Ga", "N", "Ga", "N", "Ga", "N", "Ga", "N", "Ga", "N", "Ga", "N", "Ga", "N", "Ga", "N", "Ga", "N", "Ga", "N", "Ga", "N", "Ga", "N", "Ga", "N", "Ga", "N", "Ga", "N", "Ga", "N", "Ga", "N", "Ga", "N", "Ga", "N", "Ga", "N", "Ga", "N", "Ga", "Ga", "Ga", "Ga", "N", "N", "N", "N", "N", "N", "Ga", "N", "N", "Ga", "Ga", "Ga", "Ga", "Ga", "N", "Ga", "Ga", "N", "N", "N", "Ga", "N", "N", "Ga", "N", "N", "Ga", "Ga", "Ga", "Ga", "N", "N", "Ga", "Ga", "N", "Ni", "V", "Ni", "N", "Ni", "Ni", "Ni", "V", "V", "V", "V", "Ni", "Ni", "Ni", "Ni", "Ni", "Ni", "Ni", "Ni", "Ni", "Ni", "Ni", "Ni", "Ni", "Ni", "Ni", "V", "V", "V", "V", "V", "Ni", "Ni", "Ni", "Ni", "Ni", "Ni", "Ni", "Ni", "Ni", "Ni", "Ni", "Ni", "Ni", "Ni", "Ni", "V", "V", "V", "V", "V"], "cartesian_positions_angstrom": [[0.001, 2.942, -16.202], [3.814, 4.928, -16.18], [1.29, 7.055, -16.141], [2.605, 0.777, -16.174], [5.157, 9.134, -16.137], [1.077, 9.39, -15.428], [2.357, 3.02, -15.387], [4.831, 1.068, -15.346], [3.929, 7.158, -15.208], [6.006, 5.404, -15.223], [0.78, 1.303, -14.618], [2.02, 5.374, -14.582], [3.43, 9.548, -14.536], [4.7, 3.353, -14.542], [6.032, 7.853, -14.141], [0.5, 3.592, -13.907], [2.067, 7.645, -13.862], [5.522, 10.19, -13.543], [4.252, 5.532, -13.316], [1.352, 9.855, -13.147], [2.876, 3.523, -13.152], [3.127, 1.115, -13.064], [2.526, 5.332, -12.673], [0.711, 5.665, -12.433], [4.715, 0.682, -12.076], [5.037, 2.765, -12.06], [5.14, 7.853, -11.96], [5.246, 5.859, -11.837], [1.89, 0.659, -11.812], [1.113, 8.0, -11.777], [1.26, 2.547, -11.778], [4.777, 10.408, -10.185], [4.769, 8.445, -10.164], [1.552, 5.189, -10.133], [4.8, 3.229, -10.136], [4.814, 5.171, -10.075], [1.576, 8.431, -10.045], [1.624, 10.354, -10.028], [1.572, 3.232, -10.018], [3.178, 5.815, -9.262], [6.363, 0.635, -9.227], [3.186, 7.768, -9.24], [3.208, 2.591, -9.206], [3.232, 0.64, -9.188], [6.358, 7.778, -9.16], [6.375, 5.831, -9.133], [6.349, 2.589, -9.13], [3.184, 5.189, -7.37], [3.196, 8.413, -7.387], [6.368, 10.384, -7.354], [3.209, 10.372, -7.349], [3.196, 3.234, -7.367], [6.362, 8.434, -7.343], [0.004, 5.184, -7.309], [6.367, 3.229, -7.318], [1.6, 0.631, -6.457], [4.77, 5.83, -6.44], [1.605, 5.835, -6.436], [4.786, 0.638, -6.432], [1.598, 7.793, -6.444], [1.604, 2.589, -6.434], [4.773, 7.784, -6.428], [4.772, 2.594, -6.415], [4.784, -0.002, -4.589], [4.78, 8.431, -4.6], [4.779, 5.196, -4.591], [4.78, 3.241, -4.592], [1.595, 0.001, -4.6], [1.595, 8.432, -4.609], [1.598, 5.194, -4.592], [1.596, 3.236, -4.604], [3.188, 7.792, -3.682], [3.188, 5.836, -3.682], [3.188, 2.599, -3.682], [3.188, 0.642, -3.682], [6.377, 7.792, -3.682], [6.377, 5.836, -3.682], [6.377, 2.599, -3.682], [6.377, 0.642, -3.682], [6.377, 0.002, -1.841], [6.377, 8.433, -1.841], [6.377, 5.196, -1.841], [6.377, 3.239, -1.841], [3.188, 0.002, -1.841], [3.188, 8.433, -1.841], [3.188, 5.196, -1.841], [3.188, 3.239, -1.841], [4.783, 7.792, -0.92], [4.783, 5.836, -0.92], [4.783, 2.599, -0.92], [4.783, 0.642, -0.92], [1.594, 7.792, -0.92], [1.594, 5.836, -0.92], [1.594, 2.599, -0.92], [1.594, 0.642, -0.92], [1.594, 0.002, 0.92], [1.594, 8.433, 0.92], [1.594, 5.196, 0.92], [1.594, 3.239, 0.92], [4.783, 0.002, 0.92], [4.783, 8.433, 0.92], [4.783, 5.196, 0.92], [4.783, 3.239, 0.92], [6.377, 7.792, 1.841], [6.377, 5.836, 1.841], [6.377, 2.599, 1.841], [6.377, 0.642, 1.841], [3.188, 7.792, 1.841], [3.188, 5.836, 1.841], [3.188, 2.599, 1.841], [3.188, 0.642, 1.841], [3.188, 0.002, 3.682], [3.188, 8.433, 3.682], [3.188, 5.196, 3.682], [3.188, 3.239, 3.682], [6.377, 0.002, 3.682], [6.377, 8.433, 3.682], [6.377, 5.196, 3.682], [6.377, 3.239, 3.682], [1.598, 7.796, 4.594], [1.589, 5.841, 4.597], [1.595, 2.597, 4.582], [1.6, 0.642, 4.596], [4.78, 7.791, 4.592], [4.776, 5.833, 4.613], [4.784, 2.603, 4.6], [4.785, 0.647, 4.6], [1.566, 5.201, 6.416], [1.628, 10.385, 6.417], [4.807, 10.395, 6.424], [4.748, 5.192, 6.443], [1.595, 3.247, 6.423], [4.78, 8.436, 6.441], [1.608, 8.431, 6.453], [4.783, 3.236, 6.466], [0.042, 0.65, 7.323], [6.346, 5.829, 7.354], [6.372, 7.783, 7.325], [3.218, 0.632, 7.364], [3.137, 5.844, 7.369], [3.168, 2.591, 7.337], [0.029, 2.601, 7.347], [3.201, 7.797, 7.371], [0.094, 10.378, 9.127], [6.317, 5.192, 9.179], [6.373, 8.437, 9.159], [3.03, 5.209, 9.188], [3.284, 10.376, 9.196], [3.131, 3.256, 9.188], [0.068, 3.25, 9.231], [3.241, 8.419, 9.279], [4.783, 2.625, 9.938], [4.91, 0.693, 9.992], [4.664, 5.778, 10.058], [1.578, 7.829, 10.075], [1.684, 0.605, 10.097], [1.439, 5.892, 10.173], [4.845, 7.761, 10.193], [1.632, 2.579, 10.232], [4.341, 5.042, 11.785], [5.332, 0.657, 11.864], [4.602, 2.952, 11.834], [1.252, 8.401, 11.933], [1.846, 10.36, 11.939], [0.85, 5.904, 12.104], [1.898, 2.915, 12.188], [5.774, 8.082, 12.503], [3.444, 2.28, 13.093], [0.881, 1.66, 13.196], [4.051, 7.556, 13.18], [5.587, 3.758, 13.267], [3.8, 10.227, 13.341], [2.862, 5.874, 13.362], [2.238, 8.19, 13.492], [1.46, 3.981, 13.768], [5.133, 6.122, 14.014], [6.114, 10.235, 14.16], [2.013, 10.404, 14.767], [0.99, 6.33, 14.773], [3.634, 4.119, 14.769], [4.638, 8.432, 14.789], [5.813, 2.11, 14.95], [1.907, 2.325, 15.507], [0.638, 8.556, 15.541], [5.914, 4.431, 15.58], [4.318, 0.364, 15.624], [3.249, 6.492, 15.655], [1.798, 4.622, 16.383], [5.55, 6.754, 16.383], [2.896, 8.823, 16.41], [0.344, 0.477, 16.447], [4.177, 2.619, 16.516], [5.2, 9.045, 17.172], [1.446, 6.91, 17.21], [0.166, 2.774, 17.199], [2.634, 0.718, 17.223], [4.038, 4.885, 17.198], [1.116, 9.2, 18.013], [3.726, 7.158, 18.001], [2.416, 2.983, 18.054], [4.95, 0.917, 18.032], [6.321, 5.058, 17.984], [0.909, 1.129, 18.84], [3.419, 9.449, 18.817], [2.238, 5.278, 18.833], [4.745, 3.218, 18.841], [6.016, 7.365, 18.792], [5.741, 9.681, 19.622], [1.937, 7.575, 19.621], [0.683, 3.448, 19.644], [3.214, 1.349, 19.672], [4.538, 5.509, 19.621], [4.226, 7.795, 20.395], [0.412, 5.728, 20.452], [5.531, 1.59, 20.419], [1.64, 9.85, 20.496], [2.995, 3.591, 20.492]]}, "structure_relaxed_in_r2scan": {"lattice_angstrom": [[6.377, 0.0, 0.0], [0.0, 10.388, 0.0], [0.124, 5.074, 37.409]], "species": ["Ni", "Ni", "Ni", "Ni", "Ni", "Ni", "Ni", "Ni", "Ni", "Ni", "Ni", "Ni", "Ni", "Ni", "Ni", "V", "Ga", "V", "V", "Ni", "Ni", "V", "N", "Ni", "N", "Ga", "Ga", "N", "N", "Ni", "Ga", "Ga", "N", "Ga", "N", "Ga", "N", "Ga", "N", "N", "N", "Ga", "Ga", "N", "Ga", "N", "Ga", "Ga", "N", "Ga", "Ga", "N", "N", "Ga", "N", "N", "N", "N", "N", "Ga", "Ga", "Ga", "Ga", "Ga", "N", "Ga", "N", "Ga", "N", "Ga", "N", "Ga", "N", "Ga", "N", "Ga", "N", "Ga", "N", "Ga", "N", "Ga", "N", "Ga", "N", "Ga", "N", "Ga", "N", "Ga", "N", "Ga", "N", "Ga", "N", "Ga", "N", "Ga", "N", "Ga", "N", "Ga", "N", "Ga", "N", "Ga", "N", "Ga", "N", "Ga", "N", "Ga", "N", "Ga", "N", "Ga", "N", "Ga", "N", "Ga", "N", "Ga", "N", "Ga", "N", "Ga", "N", "Ga", "Ga", "Ga", "Ga", "N", "N", "N", "N", "N", "N", "Ga", "N", "N", "Ga", "Ga", "Ga", "Ga", "Ga", "N", "Ga", "Ga", "N", "N", "N", "Ga", "N", "N", "Ga", "N", "N", "Ga", "Ga", "Ga", "Ga", "N", "N", "Ga", "Ga", "N", "Ni", "V", "Ni", "N", "Ni", "Ni", "Ni", "V", "V", "V", "V", "Ni", "Ni", "Ni", "Ni", "Ni", "Ni", "Ni", "Ni", "Ni", "Ni", "Ni", "Ni", "Ni", "Ni", "Ni", "V", "V", "V", "V", "V", "Ni", "Ni", "Ni", "Ni", "Ni", "Ni", "Ni", "Ni", "Ni", "Ni", "Ni", "Ni", "Ni", "Ni", "Ni", "V", "V", "V", "V", "V"], "cartesian_positions_angstrom": [[0.005, 2.955, -16.212], [3.823, 4.962, -16.172], [1.286, 7.058, -16.153], [2.59, 0.774, -16.203], [5.164, 9.138, -16.152], [1.079, 9.407, -15.444], [2.39, 3.006, -15.38], [4.831, 1.093, -15.384], [3.973, 7.211, -15.175], [6.018, 5.44, -15.187], [0.778, 1.285, -14.629], [2.042, 5.35, -14.595], [3.417, 9.599, -14.542], [4.692, 3.372, -14.532], [6.059, 7.898, -14.117], [0.491, 3.564, -13.931], [2.074, 7.658, -13.906], [5.496, 10.242, -13.567], [4.271, 5.522, -13.311], [1.314, 9.822, -13.109], [2.865, 3.544, -13.128], [3.071, 1.141, -13.072], [2.579, 5.389, -12.664], [0.77, 5.654, -12.429], [4.69, 0.693, -12.089], [5.034, 2.781, -12.074], [5.214, 7.825, -11.954], [5.299, 5.819, -11.834], [1.852, 0.682, -11.827], [1.18, 7.952, -11.767], [1.249, 2.6, -11.765], [4.77, 10.413, -10.201], [4.782, 8.454, -10.164], [1.546, 5.222, -10.156], [4.792, 3.237, -10.127], [4.825, 5.178, -10.075], [1.586, 8.45, -10.017], [1.613, 10.364, -10.048], [1.558, 3.257, -9.988], [3.186, 5.827, -9.254], [6.355, 0.646, -9.224], [3.196, 7.778, -9.248], [3.197, 2.602, -9.217], [3.223, 0.648, -9.194], [6.365, 7.791, -9.165], [6.375, 5.847, -9.112], [6.338, 2.601, -9.13], [3.183, 5.195, -7.382], [3.201, 8.421, -7.377], [6.364, 10.39, -7.367], [3.205, 10.377, -7.365], [3.194, 3.24, -7.359], [6.363, 8.442, -7.333], [0.003, 5.19, -7.314], [6.362, 3.236, -7.304], [1.598, 0.636, -6.456], [4.768, 5.834, -6.431], [1.607, 5.839, -6.431], [4.782, 0.642, -6.43], [1.601, 7.796, -6.451], [1.602, 2.594, -6.441], [4.774, 7.788, -6.432], [4.767, 2.597, -6.418], [4.783, -0.002, -4.598], [4.781, 8.432, -4.591], [4.778, 5.195, -4.598], [4.779, 3.241, -4.583], [1.594, 0.001, -4.609], [1.596, 8.433, -4.602], [1.599, 5.194, -4.599], [1.596, 3.237, -4.596], [3.188, 7.792, -3.682], [3.188, 5.836, -3.682], [3.188, 2.599, -3.682], [3.188, 0.642, -3.682], [6.377, 7.792, -3.682], [6.377, 5.836, -3.682], [6.377, 2.599, -3.682], [6.377, 0.642, -3.682], [6.377, 0.002, -1.841], [6.377, 8.433, -1.841], [6.377, 5.196, -1.841], [6.377, 3.239, -1.841], [3.188, 0.002, -1.841], [3.188, 8.433, -1.841], [3.188, 5.196, -1.841], [3.188, 3.239, -1.841], [4.783, 7.792, -0.92], [4.783, 5.836, -0.92], [4.783, 2.599, -0.92], [4.783, 0.642, -0.92], [1.594, 7.792, -0.92], [1.594, 5.836, -0.92], [1.594, 2.599, -0.92], [1.594, 0.642, -0.92], [1.594, 0.002, 0.92], [1.594, 8.433, 0.92], [1.594, 5.196, 0.92], [1.594, 3.239, 0.92], [4.783, 0.002, 0.92], [4.783, 8.433, 0.92], [4.783, 5.196, 0.92], [4.783, 3.239, 0.92], [6.377, 7.792, 1.841], [6.377, 5.836, 1.841], [6.377, 2.599, 1.841], [6.377, 0.642, 1.841], [3.188, 7.792, 1.841], [3.188, 5.836, 1.841], [3.188, 2.599, 1.841], [3.188, 0.642, 1.841], [3.188, 0.002, 3.682], [3.188, 8.433, 3.682], [3.188, 5.196, 3.682], [3.188, 3.239, 3.682], [6.377, 0.002, 3.682], [6.377, 8.433, 3.682], [6.377, 5.196, 3.682], [6.377, 3.239, 3.682], [1.598, 7.796, 4.6], [1.59, 5.842, 4.589], [1.594, 2.596, 4.589], [1.601, 0.642, 4.59], [4.778, 7.791, 4.599], [4.775, 5.833, 4.607], [4.784, 2.602, 4.608], [4.785, 0.647, 4.595], [1.565, 5.202, 6.419], [1.629, 10.388, 6.425], [4.806, 10.398, 6.432], [4.744, 5.195, 6.45], [1.596, 3.248, 6.42], [4.773, 8.438, 6.438], [1.607, 8.433, 6.446], [4.783, 3.238, 6.464], [0.043, 0.656, 7.313], [6.346, 5.834, 7.338], [6.369, 7.789, 7.333], [3.218, 0.637, 7.358], [3.133, 5.849, 7.358], [3.168, 2.593, 7.352], [0.03, 2.604, 7.364], [3.196, 7.802, 7.391], [0.092, 10.386, 9.135], [6.316, 5.202, 9.176], [6.366, 8.445, 9.143], [3.024, 5.218, 9.194], [3.287, 10.384, 9.214], [3.131, 3.267, 9.183], [0.07, 3.26, 9.227], [3.221, 8.428, 9.277], [4.782, 2.633, 9.949], [4.914, 0.706, 9.987], [4.664, 5.8, 10.02], [1.553, 7.831, 10.092], [1.683, 0.618, 10.086], [1.436, 5.896, 10.168], [4.838, 7.788, 10.219], [1.639, 2.587, 10.252], [4.376, 5.097, 11.766], [5.356, 0.73, 11.888], [4.632, 2.898, 11.854], [1.174, 8.406, 11.938], [1.809, 10.329, 11.932], [0.852, 5.82, 12.118], [1.924, 2.946, 12.188], [5.663, 8.124, 12.491], [3.455, 2.279, 13.126], [1.005, 1.625, 13.226], [3.987, 7.557, 13.181], [5.569, 3.83, 13.251], [3.8, 10.245, 13.311], [2.869, 5.863, 13.35], [2.183, 8.15, 13.482], [1.398, 3.921, 13.788], [5.148, 6.162, 14.013], [6.121, 10.231, 14.137], [2.027, 10.334, 14.743], [0.991, 6.295, 14.736], [3.6, 4.111, 14.756], [4.596, 8.43, 14.773], [5.854, 2.122, 14.903], [1.955, 2.273, 15.522], [0.628, 8.535, 15.538], [5.876, 4.426, 15.598], [4.311, 0.372, 15.608], [3.244, 6.465, 15.668], [1.781, 4.611, 16.375], [5.551, 6.746, 16.372], [2.897, 8.812, 16.418], [0.359, 0.463, 16.43], [4.227, 2.623, 16.499], [5.194, 9.054, 17.15], [1.439, 6.906, 17.208], [0.197, 2.764, 17.193], [2.647, 0.699, 17.248], [4.038, 4.875, 17.191], [1.107, 9.19, 18.008], [3.725, 7.149, 17.995], [2.443, 2.959, 18.044], [4.969, 0.909, 18.03], [6.316, 5.049, 17.986], [0.928, 1.116, 18.842], [3.422, 9.443, 18.827], [2.246, 5.264, 18.814], [4.762, 3.207, 18.848], [6.008, 7.358, 18.785], [5.748, 9.673, 19.623], [1.931, 7.564, 19.613], [0.705, 3.433, 19.637], [3.236, 1.346, 19.679], [4.534, 5.508, 19.612], [4.225, 7.806, 20.384], [0.411, 5.714, 20.434], [5.556, 1.573, 20.435], [1.65, 9.827, 20.523], [3.012, 3.578, 20.506]]}}], "notes_on_the_results": {"notes": ["in 1 of its 4 cells the two crystals have mixed, so the interface isn't abrupt: the barrier there is that of the mixed layer found, and not of the contact's own crystal and face, and the interface energy includes the heat of that reaction, as far as this thin cell and short search let it go", "the search could add or remove atoms at the chemical potentials given, as if from a reservoir, and the interface energy includes what that gained; had the two crystals been their only source, with pure elements left over, the same cells would give 1.96 J/m², or less if those elements reacted in turn"]}, "run_times": ["structure search with the learned potential PET-MAD, 6 runs (165 to 232 atoms): 880 to 1,714 s each on 16 vCPUs (AMD EPYC).", "r²SCAN relaxation in our DFT code, 4 runs (165 to 217 atoms): 413 to 715 s each on 16 vCPUs (AMD EPYC, Intel Xeon).", "r²SCAN single point in our DFT code (212 atoms): 2,780 s on 16 vCPUs (AMD EPYC).", "r²SCAN single point in our DFT code (165 atoms): 389 s on 16 vCPUs (AMD EPYC).", "r²SCAN single point in our DFT code, 2 runs (205 to 217 atoms): 198 to 232 s each on 60 vCPUs (AMD EPYC, Intel Xeon)."]}